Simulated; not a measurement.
{"material": "HfO2 with Ce on 12.5% of the cation sites, with the dopants filling adjacent cation planes in turn, normal to the polar phase's a axis, stress-free", "series": ["HfO2 with 4 Ce on cation sites, in a cell of 32 formula units, stress-free: the dopants' arrangement changes", "HfO2 with 4 X on cation sites, in a cell of 32 formula units, with the dopants filling adjacent cation planes in turn, normal to the polar phase's a axis, stress-free: the element X changes"], "method": "Plane-wave PAW DFT in our DFT code, with static nuclei, in a neutral periodic cell of 32 formula units, Hf28Ce4O64. Structures were searched with the learned potential PET-MAD, which also proposed the steps, and relaxed on r²SCAN+rVV10's forces at the k-point (¼, ¼, ¼). Values in r²SCAN, PBEsol and LDA are each relaxed again in that functional, on its own lattice, and HSE06's are single points on the r²SCAN+rVV10 structures. Energies, gaps and charges are taken on four k-points that include Γ, after a search for lower electronic states, which also tries spin in the main method, and in the others if the gap is narrow. A gap is between the last filled and the first empty level there, a defect's included. The smooth cutoff is centred at 570 eV, or 510 eV in HSE06. The cell's edges are free and its angles held. The polar phase's long axis is a, its polar and spacer layers alternate along b, and its polar axis is c. Space groups are those of the pure oxides. The starting state was tested for a plateau by relaxing its atoms further, towards 0.001 eV/Å, and then its cell if they moved, and any fall of over 0.5 meV per formula unit was kept. The reversed states and any minimum on a route weren't tested so. VASP 6.6.1 repeated the r²SCAN+rVV10 points at (¼, ¼, ¼) and 600 eV. Coordinations are Hoppe's effective ones, with their weighted bond lengths. The dopants' and vacancies' sites aren't searched again in the reversed state, so it can differ in energy. Uniform reversal is a climbing elastic band on which the rows of anions along c are held in step, as is the ions' net shift along a and b. The atoms are otherwise free. A barrier is its top over the starting state. That top wasn't tested for a second unstable direction, so a lower way may lie beside it. The polarisation is half the charge that a reversal moves along c, by Berry phases. Those phases, and the images' and the reversed state's energies, are at (¼, ¼, ¼). The steepest slope is the field along c at which the band's own path would run downhill throughout. Nothing is relaxed in a field, so it only estimates the intrinsic coercive field. Real films switch by nuclei and moving walls, at lower fields. The free path holds no atoms, and its barrier depends on the cell's size. It was searched with PET-MAD, on which its way between the saddles rests. The other methods have only the saddle that is highest in the main one.", "known_errors": ["The checks against measurements give mean differences, for r²SCAN+rVV10 unless another method is named. Our marks were set beforehand. A value's is in brackets, and changes between compositions or stresses have to be within 50% of their size, with 80% going the right way.", "The polarisation by the tetragonal route, against spontaneous ones inferred from Y-doped HfO2 films: 12% off on 3 values (mark 20%). This met our marks.", "That polarisation, against √3 times the remanent one of (111) HfO2 films with Ce, Y or Zr: 2.1 times as large on 5 values (mark 20%); the changes are 46% off; 2 of 2 go the right way. This missed our marks. A remanent value counts only the part of a film that is polar and switches.", "The steepest slope of a uniform reversal's energy against its polarisation, on the route where it's least, against the coercive fields along c of (111) HfO2 films with Ce, Y or Zr: 7.7 times as large on 5 values (mark 50%). This missed our marks. Films switch by nuclei and moving walls.", "Barriers have no measured values. Other dopants weren't checked, nor the effects of vacancies or strain.", "VASP's r²SCAN+rVV10 differs by 4% on 22 barriers (of 74 meV per formula unit on average).", "In undoped crystals, on 24 barriers (of 106 meV per formula unit on average), the differences from the RPA are 5% for r²SCAN+rVV10, 7% for r²SCAN, 5% for PBEsol, 9% for LDA and 12% for HSE06.", "The free path is searched twice, the second time harder, and the lower sound one is kept. ", "Our DFT code warns that the Berry phases' mesh is coarse, but 2×2×4 k-points changed 15 polarisations by 0.3% at most.", "Another quasi-random arrangement of the dopants changed 48 uniform barriers by 11% on average, and 37 meV per formula unit at most."], "doubts": ["Some of these results are doubtful; see the notes after them."], "starting_state": {"r²SCAN+rVV10": {"a_b_c_A": [5.276, 5.073, 5.093], "volume_per_cation_site_A3": 34.08, "by_element": {"Ce": {"coordination": 6.7, "bond_A": 2.261, "bader_charge_e": 2.41}, "Hf": {"coordination": 6.8, "bond_A": 2.137, "bader_charge_e": 2.73}, "O": {"coordination": 3.4, "bond_A": 2.147, "bader_charge_e": -1.34}}, "mean_anion_shifts_from_fluorite_A": {"tetragonal_along_a": 0.351, "polar_along_c": 0.282, "antipolar_along_c": 0.288}}, "gap_eV": {"r²SCAN+rVV10": 2.28, "HSE06": 3.87}}, "uniform_reversal": {"by the tetragonal structure": {"motion": "The threefold oxygens go back through their fluorite sites, and the same layers end polar.", "barrier_meV_per_formula_unit": {"r²SCAN+rVV10": 62.5, "r²SCAN": 63.0, "PBEsol": 54.3, "LDA": 50.1, "HSE06": 56.3, "r²SCAN+rVV10 in VASP": 65.4}, "polarisation_uC_per_cm2": {"r²SCAN+rVV10": 51.0, "r²SCAN": 48.7, "PBEsol": 50.6, "LDA": 53.0}, "steepest_slope_as_a_field_there_and_back_MV_per_cm": {"r²SCAN+rVV10": [14.4, 14.7], "r²SCAN": [14.3, 14.3], "PBEsol": [13.3, 13.4], "LDA": [12.6, 12.8]}, "reversed_state's_energy_meV_per_formula_unit": {"r²SCAN+rVV10": -0.1, "r²SCAN": -0.1, "PBEsol": -0.1, "LDA": -0.1}, "r²SCAN+rVV10": {"tetragonal_minimum": "none, so the band may pass by other structures", "anions'_mean_travel_against_the_cations_A": 0.564, "effective_charge_of_an_anion_over_that_travel_e": -1.92, "images": {"charge_switched_uC_per_cm2": [0.0, 6.6, 13.0, 19.8, 27.1, 34.6, 51.1, 67.4, 74.8, 82.3, 89.0, 95.3, 101.9], "energy_meV_per_formula_unit": [0.0, 7.0, 24.0, 44.2, 58.6, 62.5, 59.1, 62.5, 58.8, 44.2, 23.9, 6.9, -0.1], "largest_force_left_eV_per_A": 0.04}}, "top": {"r²SCAN+rVV10": {"a_b_c_A": [5.237, 5.097, 5.1], "volume_per_cation_site_A3": 34.03, "by_element": {"Ce": {"coordination": 7.1, "bond_A": 2.273, "bader_charge_e": 2.41}, "Hf": {"coordination": 6.5, "bond_A": 2.136, "bader_charge_e": 2.74}, "O": {"coordination": 3.2, "bond_A": 2.149, "bader_charge_e": -1.35}}, "mean_anion_shifts_from_fluorite_A": {"tetragonal_along_a": 0.273, "polar_along_c": -0.082, "antipolar_along_c": -0.054}}, "gap_eV": {"r²SCAN+rVV10": 2.5, "HSE06": 4.04}}}, "with the layers changing roles": {"motion": "The spacer layers turn polar as the polar ones turn into spacers. Halfway is the Pbcn structure, or the tetragonal one where the antipolar shift vanishes.", "barrier_meV_per_formula_unit": {"r²SCAN+rVV10": 88.1, "r²SCAN": 58.2, "PBEsol": 83.8, "LDA": 130.9, "HSE06": 43.6, "r²SCAN+rVV10 in VASP": 95.9}, "HSE06_along_the_band": {"about": "The r²SCAN+rVV10 top is image 4, where the start is 0. HSE06 was run on each inner image whose r²SCAN+rVV10 energy over the start is positive and exceeds 80% of HSE06's at that top, and its highest counts as its top. Its own path wasn't relaxed.", "energy_by_image_meV_per_formula_unit": {"2": 29.0, "3": 43.6, "4": 38.0, "5": 21.9, "6": 9.6, "7": 21.9, "8": 37.9, "9": 43.6, "10": 29.0}}, "another_way": "In r²SCAN+rVV10 this band keeps an antipolar shift halfway, as the Pbcn structure does. A second band to the same state, begun by the tetragonal structure, has a barrier of 62.6 meV per formula unit. So this route's other values aren't for the lowest way to that state.", "polarisation_uC_per_cm2": {"r²SCAN+rVV10": 51.0, "r²SCAN": 48.7, "PBEsol": 50.6, "LDA": 53.0}, "steepest_slope_as_a_field_there_and_back_MV_per_cm": {"r²SCAN+rVV10": [16.2, 16.2], "r²SCAN": [12.6, 12.6], "PBEsol": [15.5, 15.5], "LDA": [19.8, 19.8]}, "reversed_state's_energy_meV_per_formula_unit": {"r²SCAN+rVV10": -0.1, "r²SCAN": -0.1, "PBEsol": -0.1, "LDA": -0.1}, "antipolar_shift_near_halfway_A": {"r²SCAN+rVV10": 0.39, "r²SCAN": 0.4, "PBEsol": 0.39, "LDA": 0.37}, "r²SCAN+rVV10": {"anions'_mean_travel_against_the_cations_A": 0.564, "effective_charge_of_an_anion_over_that_travel_e": -1.92, "images": {"charge_switched_uC_per_cm2": [0.0, 9.7, 20.6, 30.9, 40.4, 46.5, 51.0, 55.5, 61.6, 71.0, 81.4, 92.2, 101.9], "energy_meV_per_formula_unit": [0.0, 14.4, 50.1, 78.8, 88.1, 84.1, 80.4, 84.0, 88.1, 78.7, 50.1, 14.4, -0.1], "largest_force_left_eV_per_A": 0.05}}, "top": {"r²SCAN+rVV10": {"a_b_c_A": [5.58, 5.037, 5.178], "volume_per_cation_site_A3": 36.38, "by_element": {"Ce": {"coordination": 5.9, "bond_A": 2.226, "bader_charge_e": 2.42}, "Hf": {"coordination": 5.8, "bond_A": 2.089, "bader_charge_e": 2.74}, "O": {"coordination": 2.9, "bond_A": 2.101, "bader_charge_e": -1.35}}, "mean_anion_shifts_from_fluorite_A": {"tetragonal_along_a": 0.491, "polar_along_c": 0.067, "antipolar_along_c": 0.326}}, "gap_eV": {"r²SCAN+rVV10": 2.44, "HSE06": 4.08}}}, "across the cation planes": {"motion": "The threefold oxygens go on through a plane of cations, by the Pbcm structure. That moves charge the opposite way to the other two routes.", "barrier_meV_per_formula_unit": {"r²SCAN+rVV10": 157.3, "r²SCAN": 169.7, "PBEsol": 160.7, "LDA": 158.4, "HSE06": 187.1, "r²SCAN+rVV10 in VASP": 161.7}, "polarisation_uC_per_cm2": {"r²SCAN+rVV10": 68.7, "r²SCAN": 70.3, "PBEsol": 69.2, "LDA": 68.9}, "steepest_slope_as_a_field_there_and_back_MV_per_cm": {"r²SCAN+rVV10": [15.8, 15.7], "r²SCAN": [16.5, 16.5], "PBEsol": [16.1, 16.1], "LDA": [16.3, 16.3]}, "reversed_state's_energy_meV_per_formula_unit": {"r²SCAN+rVV10": 0.0, "r²SCAN": 0.0, "PBEsol": 0.0, "LDA": 0.0}, "r²SCAN+rVV10": {"anions'_mean_travel_against_the_cations_A": 0.709, "effective_charge_of_an_anion_over_that_travel_e": -2.06, "images": {"charge_switched_uC_per_cm2": [0.0, 8.0, 18.7, 32.7, 49.7, 68.7, 87.7, 104.7, 118.8, 129.5, 137.5], "energy_meV_per_formula_unit": [0.0, 9.4, 38.5, 84.5, 134.4, 157.1, 134.4, 84.8, 38.4, 9.4, 0.0], "largest_force_left_eV_per_A": 0.04}}, "top": {"r²SCAN+rVV10": {"a_b_c_A": [5.305, 5.029, 4.997], "volume_per_cation_site_A3": 33.33, "by_element": {"Ce": {"coordination": 6.7, "bond_A": 2.272, "bader_charge_e": 2.4}, "Hf": {"coordination": 6.1, "bond_A": 2.113, "bader_charge_e": 2.72}, "O": {"coordination": 3.0, "bond_A": 2.115, "bader_charge_e": -1.34}}, "mean_anion_shifts_from_fluorite_A": {"tetragonal_along_a": 0.37, "polar_along_c": 0.625, "antipolar_along_c": 0.625}}, "gap_eV": {"r²SCAN+rVV10": 2.24, "HSE06": 3.79}}}}, "easiest_uniform_route": {"r²SCAN+rVV10": "by the tetragonal structure or with the layers changing roles (within 2 meV)", "r²SCAN": "with the layers changing roles", "note": "r²SCAN+rVV10 counts the second band with the layers changing roles. The other methods have only the first bands."}, "lowest_free_path_found": {"search": "PET-MAD relaxed 14 paths, towards 3 reversed states. The one that was kept, by its r²SCAN+rVV10 top, began as the route across the cation planes, taken by single rows of oxygen. It has 5 high summits in PET-MAD, of which r²SCAN+rVV10 refined 1. No path began from the second, lower band with the layers changing roles, which might have led to a lower one.", "barrier_meV_per_formula_unit": {"r²SCAN+rVV10": 55.5, "r²SCAN": 59.7, "PBEsol": 55.2, "LDA": 54.7, "r²SCAN+rVV10 in VASP": 56.2}, "PET-MAD": {"deepest_well_on_the_way_under_both_polar_states_meV_per_formula_unit": 9}, "r²SCAN+rVV10": {"barrier_eV_per_cell": 1.78, "barrier_over_the_lowest_uniform_one": 0.89, "rows_of_oxygen_at_the_top": {"under a fifth of the way": 5, "on their way": 3, "over four fifths of the way": 0}}, "top": {"r²SCAN+rVV10": {"a_b_c_A": [5.272, 5.044, 5.088], "volume_per_cation_site_A3": 33.83, "by_element": {"Ce": {"coordination": 6.7, "bond_A": 2.265, "bader_charge_e": 2.41}, "Hf": {"coordination": 6.7, "bond_A": 2.134, "bader_charge_e": 2.73}, "O": {"coordination": 3.3, "bond_A": 2.142, "bader_charge_e": -1.34}}, "mean_anion_shifts_from_fluorite_A": {"tetragonal_along_a": 0.354, "polar_along_c": 0.462, "antipolar_along_c": 0.467}}, "gap_eV": {"r²SCAN+rVV10": 2.12, "HSE06": 3.69}}}, "changes": {"from": "HfO2 with Ce on 12.5% of the cation sites, stress-free", "the barrier to uniform reversal by the tetragonal structure, in meV per formula unit": {"r²SCAN+rVV10": 2.0, "r²SCAN": 1.7, "PBEsol": 0.9, "LDA": 1.1, "HSE06": -0.2, "methods_agree_on_the_sign": "too close to tell"}, "the barrier to uniform reversal with the layers changing roles, in meV per formula unit": {"r²SCAN+rVV10": 6.9, "r²SCAN": 2.9, "PBEsol": 5.0, "LDA": 10.3, "HSE06": 1.6, "methods_agree_on_the_sign": "too close to tell", "note": "The other case's record lists a doubt on this."}, "the barrier to uniform reversal across the cation planes, in meV per formula unit": {"r²SCAN+rVV10": -4.5, "r²SCAN": -4.7, "PBEsol": -3.1, "LDA": -3.3, "HSE06": -4.2, "methods_agree_on_the_sign": "yes"}, "the barrier on the lowest free path found, in meV per formula unit": {"r²SCAN+rVV10": -2.3, "PBEsol": 4.3, "methods_agree_on_the_sign": "no among these, but there is no value in r²SCAN", "note": "The other case's record lists a doubt on this. The two paths lead to different reversed states, by different routes, which the methods can rank differently. The two paths differ in kind, as only one has its rows in step at its top."}, "the polarisation that reverses by the tetragonal structure, in μC/cm²": {"r²SCAN+rVV10": 2.1, "r²SCAN": 1.8, "PBEsol": 1.8, "LDA": 2.3, "methods_agree_on_the_sign": "yes"}, "the polarisation that reverses across the cation planes, in μC/cm²": {"r²SCAN+rVV10": -2.5, "r²SCAN": -2.2, "PBEsol": -2.2, "LDA": -2.7, "methods_agree_on_the_sign": "yes"}}, "r²SCAN+rVV10_structure_at_the_top_by_the_tetragonal_structure": {"cell_A": [[10.474, 0.0, 0.0], [0.0, 10.193, 0.0], [0.0, 0.0, 10.2]], "fractional_positions": {"Ce": "0.9968 0.9991 0.0197; 0.0023 0.0007 0.5181; 0.0003 0.2566 0.2687; 0.0009 0.7431 0.7692", "Hf": "0.0017 0.2518 0.7696; 0.9928 0.5034 0.0223; 0.0043 0.5013 0.5200; 0.0024 0.7446 0.2713; 0.2595 0.0068 0.2756; 0.2559 0.0026 0.7738; 0.2490 0.2527 0.0196; 0.2498 0.2523 0.5234; 0.2587 0.5054 0.2717; 0.2577 0.5041 0.7778; 0.2481 0.7499 0.0284; 0.2518 0.7512 0.5237; 0.4933 0.0017 0.0259; 0.4966 0.0027 0.5273; 0.5065 0.2461 0.2771; 0.5043 0.2476 0.7773; 0.4976 0.5020 0.0270; 0.4930 0.5003 0.5277; 0.5060 0.7485 0.2770; 0.5023 0.7507 0.7767; 0.7510 0.9983 0.2734; 0.7509 0.9996 0.7716; 0.7410 0.2437 0.0269; 0.7432 0.2469 0.5265; 0.7524 0.5033 0.2764; 0.7526 0.4944 0.7733; 0.7389 0.7482 0.0200; 0.7394 0.7404 0.5253", "O": "0.1535 0.1228 0.1451; 0.1208 0.1302 0.3961; 0.1553 0.1262 0.6496; 0.1060 0.1273 0.8905; 0.1020 0.3736 0.1243; 0.1573 0.3836 0.3925; 0.0902 0.3622 0.6292; 0.1620 0.3637 0.8761; 0.1513 0.6209 0.1493; 0.1004 0.6290 0.3987; 0.1528 0.6134 0.6409; 0.1092 0.6127 0.9017; 0.0997 0.8591 0.1407; 0.1613 0.8719 0.3871; 0.1150 0.8664 0.6400; 0.1564 0.8720 0.8925; 0.3983 0.1339 0.1461; 0.3593 0.1315 0.3978; 0.4003 0.1348 0.6456; 0.3536 0.1316 0.8955; 0.3453 0.3878 0.1348; 0.4068 0.3818 0.3874; 0.3433 0.3891 0.6361; 0.4084 0.3847 0.8874; 0.4004 0.6339 0.1462; 0.3530 0.6311 0.3955; 0.3993 0.6353 0.6448; 0.3529 0.6337 0.8966; 0.3439 0.8881 0.1357; 0.4086 0.8833 0.3871; 0.3509 0.8875 0.6360; 0.4029 0.8848 0.8863; 0.6414 0.1160 0.1458; 0.6029 0.1140 0.3949; 0.6454 0.1174 0.6451; 0.6001 0.1179 0.8963; 0.5929 0.3643 0.1358; 0.6562 0.3619 0.3844; 0.5921 0.3647 0.6364; 0.6565 0.3640 0.8868; 0.6483 0.6177 0.1454; 0.6002 0.6144 0.3962; 0.6450 0.6144 0.6472; 0.5985 0.6194 0.8959; 0.5897 0.8646 0.1357; 0.6572 0.8602 0.3850; 0.5958 0.8653 0.6364; 0.6476 0.8669 0.8860; 0.8800 0.1292 0.1455; 0.8472 0.1319 0.3969; 0.8927 0.1263 0.6520; 0.8453 0.1343 0.8913; 0.8422 0.3832 0.1357; 0.8969 0.3951 0.3932; 0.8419 0.3700 0.6449; 0.9105 0.3850 0.8853; 0.8999 0.6254 0.1490; 0.8481 0.6390 0.3919; 0.8901 0.6137 0.6403; 0.8462 0.6219 0.9021; 0.8358 0.8754 0.1344; 0.9058 0.8887 0.3669; 0.8434 0.8726 0.6332; 0.8856 0.8796 0.8823"}}, "notes_on_the_results": {"doubts": ["In LDA the band with the layers changing roles turns sharply at its highest image, which thus wasn't climbing when the band ended. So that barrier is only that image's height, and may be no saddle's."]}, "run_times": ["tighter r²SCAN+rVV10 relaxations of the phases in our DFT code, 4 runs (96 atoms): 98 to 158 s each on 8 vCPUs (AMD EPYC, Intel Xeon).", "one route's r²SCAN+rVV10 relaxations and elastic bands in our DFT code, with starts and steps from PET-MAD, 4 runs (96 atoms): 1,080 to 1,578 s each on 8 vCPUs (AMD EPYC, Intel Xeon).", "a search for paths with PET-MAD, and its r²SCAN+rVV10 saddles in our DFT code, 2 runs (96 atoms): 2,072 to 2,173 s each on 16 vCPUs (AMD EPYC, Intel Xeon).", "r²SCAN+rVV10 single points in our DFT code, with a search for lower electronic states and Bader charges (96 atoms): 4,610 s on 8 vCPUs (Intel Xeon).", "the phases, bands and saddle relaxed again in r²SCAN, in our DFT code, with steps from PET-MAD (96 atoms): 5,859 s on 8 vCPUs (Intel Xeon).", "tighter r²SCAN relaxations of the phases in our DFT code (96 atoms): 531 s on 8 vCPUs (Intel Xeon).", "r²SCAN single points in our DFT code, with a search for lower electronic states (96 atoms): 960 s on 8 vCPUs (Intel Xeon).", "the phases, bands and saddle relaxed again in PBEsol, in our DFT code, with steps from PET-MAD (96 atoms): 6,148 s on 8 vCPUs (Intel Xeon).", "tighter PBEsol relaxations of the phases in our DFT code (96 atoms): 185 s on 8 vCPUs (Intel Xeon).", "PBEsol single points in our DFT code, with a search for lower electronic states (96 atoms): 537 s on 8 vCPUs (Intel Xeon).", "the phases, bands and saddle relaxed again in LDA, in our DFT code, with steps from PET-MAD (96 atoms): 5,338 s on 8 vCPUs (Intel Xeon).", "tighter LDA relaxations of the phases in our DFT code (96 atoms): 271 s on 8 vCPUs (Intel Xeon).", "LDA single points in our DFT code, with a search for lower electronic states (96 atoms): 554 s on 8 vCPUs (AMD EPYC).", "HSE06 single points in our DFT code, with a search for lower electronic states (96 atoms): 6,047 s on 16 vCPUs (AMD EPYC).", "r²SCAN+rVV10 single points in our DFT code, with a search for lower electronic states and Berry phases (96 atoms): 2,338 s on 16 vCPUs (AMD EPYC).", "r²SCAN single points in our DFT code, with a search for lower electronic states and Berry phases (96 atoms): 3,719 s on 8 vCPUs (Intel Xeon).", "PBEsol single points in our DFT code, with a search for lower electronic states and Berry phases (96 atoms): 4,118 s on 8 vCPUs (Intel Xeon).", "LDA single points in our DFT code, with a search for lower electronic states and Berry phases (96 atoms): 1,667 s on 8 vCPUs (AMD EPYC).", "r²SCAN+rVV10 single points in our DFT code, with a search for lower electronic states (96 atoms): 213 s on 16 vCPUs (Intel Xeon).", "HSE06 single points in our DFT code, with a search for lower electronic states (96 atoms): 126 s on one H100."]}